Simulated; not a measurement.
{"material": "amorphous B₀.₇Al₀.₃O₁.₅ on GaN", "family": "amorphous insulators on GaN and silicon carbide", "design": {"channel": "GaN", "host": "B", "guest": "Al", "share": 0.3, "nitrogen": 0}, "what": "one periodic stack of amorphous B₀.₇Al₀.₃O₁.₅ and GaN(0001), with two interfaces", "formula": "Al16Ga120B38H18N120O90", "method": "Quenched from the melt with the learned potential PET-MAD, and partly relaxed in r²SCAN with the channel's inner planes held. The barriers use this stack's line-up, HSE06 edges for the channel, and dielectric-dependent PBE0 edges for the vibrating glass. The channel is two mirrored halves, whose backs are capped with hydrogen and face each other across a gap.", "check_against_measurements": {"summary": "Barriers for holes were compared with 18 photoemission values from three groups, mostly of simple oxides on GaN. A change of insulator within one group's values was 0.63 eV off, against 1.03 eV for predicting no change, but among the metal oxides alone it was hardly better than predicting no change. Barriers for electrons failed the same check (1.6 eV off, no better than no change), and oxynitrides, the interface's own dipole and the other properties are unchecked.", "properties": {"barrier for holes": {"bar": "missed, with an error in a change of 0.63 eV, where 0.5 was allowed and predicting no change gives 1.03", "least_change_taken_as_resolved": "0.65 eV"}}, "failed": {"barrier for electrons": "an error in a change of 1.63 eV, against a bar of 0.50 and 1.60 for predicting no change"}}, "known_limit": "Against 12 measured cases on GaN and SiC, ten of this method's conduction edges were within about 0.8 eV, as often high as low. MgO's was about 3 eV too low, and that of an oxide of Al and Ti 1.5 eV too high. So a change in the barrier for electrons between insulators was no better than predicting none.", "caveats": ["By our own rule, a cell is partly crystallised if its cations' strongest Bragg peak is over half a perfect crystal's. Glassy ones have 0.15 to 0.4 of it, and some lie between.", "The hybrid's gaps of these glasses can miss those of real films by about 2 eV either way. Silica's is 9.9 eV against a measured 8.9 (Afanas'ev and Stesmans, 2000), and MgO's barriers on GaN are 2.3 eV for holes and 0.1 for electrons, against a measured 1.2 and 2.8 (Supardan and colleagues, 2019)."], "quench_ps": 13.8, "partly_crystallised": false, "strongest_bragg_peak_of_the_cations": 0.187, "barriers_ev": {"electrons": 3.873, "holes": 2.218}, "r2scan_gap_at_one_k_point_ev": 1.83, "largest_force_left_ev_angstrom": 0.072, "structure_from_learned_potential": {"lattice_angstrom": [[9.567, 5.524, 0.0], [-9.567, 5.524, 0.0], [0.0, 0.0, 47.86]], "sites_fractional": [["Ga", 0.0006, 0.5023, 0.5854], ["Ga", 0.1566, 0.8288, 0.586], ["Ga", 0.0005, 0.0041, 0.5881], ["Ga", 0.1759, 0.3344, 0.5857], ["Ga", 0.3247, 0.6633, 0.5866], ["Ga", 0.3364, 0.1597, 0.5867], ["Ga", 0.5011, 0.4931, 0.5843], ["Ga", 0.6608, 0.8376, 0.5869], ["Ga", 0.4954, 0.9958, 0.5826], ["Ga", 0.667, 0.3351, 0.5849], ["Ga", 0.8351, 0.6679, 0.5839], ["Ga", 0.8406, 0.1717, 0.587], ["N", 0.1641, 0.668, 0.5716], ["N", 0.3271, 0.9924, 0.5719], ["N", 0.1708, 0.1652, 0.5737], ["N", 0.338, 0.502, 0.5728], ["N", 0.4917, 0.8268, 0.5719], ["N", 0.4973, 0.3268, 0.5712], ["N", 0.6638, 0.6682, 0.5744], ["N", 0.8327, 0.0007, 0.5738], ["N", 0.669, 0.166, 0.5736], ["N", 0.8337, 0.498, 0.5715], ["N", 0.9973, 0.8402, 0.5718], ["N", 0.0079, 0.3358, 0.5729], ["Ga", 0.1666, 0.6673, 0.5317], ["Ga", 0.3315, 0.9987, 0.5316], ["Ga", 0.1671, 0.1658, 0.5325], ["Ga", 0.3336, 0.5005, 0.532], ["Ga", 0.4984, 0.8314, 0.5316], ["Ga", 0.4992, 0.3318, 0.5312], ["Ga", 0.6663, 0.6675, 0.5324], ["Ga", 0.8339, 0.0001, 0.5327], ["Ga", 0.6681, 0.1672, 0.5321], ["Ga", 0.8339, 0.4996, 0.5314], ["Ga", 0.0004, 0.8353, 0.5318], ["Ga", 0.0013, 0.3338, 0.5322], ["N", 0.0, 0.5, 0.5186], ["N", 0.1667, 0.8333, 0.5186], ["N", 0.0, 0.0, 0.5186], ["N", 0.1667, 0.3333, 0.5186], ["N", 0.3333, 0.6667, 0.5186], ["N", 0.3333, 0.1667, 0.5186], ["N", 0.5, 0.5, 0.5186], ["N", 0.6667, 0.8333, 0.5186], ["N", 0.5, 0.0, 0.5186], ["N", 0.6667, 0.3333, 0.5186], ["N", 0.8333, 0.6667, 0.5186], ["N", 0.8333, 0.1667, 0.5186], ["Ga", 0.0, 0.5, 0.4777], ["Ga", 0.1667, 0.8333, 0.4777], ["Ga", 0.0, 0.0, 0.4777], ["Ga", 0.1667, 0.3333, 0.4777], ["Ga", 0.3333, 0.6667, 0.4777], ["Ga", 0.3333, 0.1667, 0.4777], ["Ga", 0.5, 0.5, 0.4777], ["Ga", 0.6667, 0.8333, 0.4777], ["Ga", 0.5, 0.0, 0.4777], ["Ga", 0.6667, 0.3333, 0.4777], ["Ga", 0.8333, 0.6667, 0.4777], ["Ga", 0.8333, 0.1667, 0.4777], ["N", 0.1667, 0.6667, 0.4643], ["N", 0.3333, 1.0, 0.4643], ["N", 0.1667, 0.1667, 0.4643], ["N", 0.3333, 0.5, 0.4643], ["N", 0.5, 0.8333, 0.4643], ["N", 0.5, 0.3333, 0.4643], ["N", 0.6667, 0.6667, 0.4643], ["N", 0.8333, 1.0, 0.4643], ["N", 0.6667, 0.1667, 0.4643], ["N", 0.8333, 0.5, 0.4643], ["N", 0.0, 0.8333, 0.4643], ["N", 1.0, 0.3333, 0.4643], ["Ga", 0.1667, 0.6667, 0.4234], ["Ga", 0.3333, 1.0, 0.4234], ["Ga", 0.1667, 0.1667, 0.4234], ["Ga", 0.3333, 0.5, 0.4234], ["Ga", 0.5, 0.8333, 0.4234], ["Ga", 0.5, 0.3333, 0.4234], ["Ga", 0.6667, 0.6667, 0.4234], ["Ga", 0.8333, 1.0, 0.4234], ["Ga", 0.6667, 0.1667, 0.4234], ["Ga", 0.8333, 0.5, 0.4234], ["Ga", 0.0, 0.8333, 0.4234], ["Ga", 1.0, 0.3333, 0.4234], ["N", 0.0, 0.5, 0.4101], ["N", 0.1667, 0.8333, 0.4101], ["N", 0.0, 0.0, 0.4101], ["N", 0.1667, 0.3333, 0.4101], ["N", 0.3333, 0.6667, 0.4101], ["N", 0.3333, 0.1667, 0.4101], ["N", 0.5, 0.5, 0.4101], ["N", 0.6667, 0.8333, 0.4101], ["N", 0.5, 0.0, 0.4101], ["N", 0.6667, 0.3333, 0.4101], ["N", 0.8333, 0.6667, 0.4101], ["N", 0.8333, 0.1667, 0.4101], ["Ga", 0.0, 0.5, 0.3692], ["Ga", 0.1667, 0.8333, 0.3692], ["Ga", 0.0, 0.0, 0.3692], ["Ga", 0.1667, 0.3333, 0.3692], ["Ga", 0.3333, 0.6667, 0.3692], ["Ga", 0.3333, 0.1667, 0.3692], ["Ga", 0.5, 0.5, 0.3692], ["Ga", 0.6667, 0.8333, 0.3692], ["Ga", 0.5, 0.0, 0.3692], ["Ga", 0.6667, 0.3333, 0.3692], ["Ga", 0.8333, 0.6667, 0.3692], ["Ga", 0.8333, 0.1667, 0.3692], ["N", 0.1667, 0.6667, 0.3558], ["N", 0.3333, 1.0, 0.3558], ["N", 0.1667, 0.1667, 0.3558], ["N", 0.3333, 0.5, 0.3558], ["N", 0.5, 0.8333, 0.3558], ["N", 0.5, 0.3333, 0.3558], ["N", 0.6667, 0.6667, 0.3558], ["N", 0.8333, 1.0, 0.3558], ["N", 0.6667, 0.1667, 0.3558], ["N", 0.8333, 0.5, 0.3558], ["N", 0.0, 0.8333, 0.3558], ["N", 1.0, 0.3333, 0.3558], ["H", 0.3333, 1.0, 0.3345], ["H", 0.1667, 0.1667, 0.3345], ["H", 0.3333, 0.5, 0.3345], ["H", 0.5, 0.8333, 0.3345], ["H", 0.6667, 0.6667, 0.3345], ["H", 0.6667, 0.1667, 0.3345], ["H", 0.8333, 0.5, 0.3345], ["H", 0.0, 0.8333, 0.3345], ["H", 1.0, 0.3333, 0.3345], ["Ga", 0.0034, 0.5036, 0.9999], ["Ga", 0.1589, 0.8291, 0.0002], ["Ga", 0.9995, 0.9968, 0.0018], ["Ga", 0.164, 0.3323, 0.0011], ["Ga", 0.3346, 0.6677, 0.9989], ["Ga", 0.3331, 0.1632, 0.9997], ["Ga", 0.4954, 0.5012, 0.0044], ["Ga", 0.672, 0.847, 0.9981], ["Ga", 0.4927, 0.0011, 0.9996], ["Ga", 0.6648, 0.3327, 0.0033], ["Ga", 0.8266, 0.667, 0.0005], ["Ga", 0.8297, 0.1764, 0.9987], ["N", 0.1692, 0.6694, 0.0133], ["N", 0.3232, 0.9936, 0.0141], ["N", 0.1661, 0.1654, 0.0125], ["N", 0.3276, 0.4981, 0.0148], ["N", 0.5019, 0.8373, 0.0119], ["N", 0.4974, 0.3326, 0.0145], ["N", 0.6647, 0.6746, 0.0132], ["N", 0.8379, 0.0109, 0.0135], ["N", 0.6608, 0.1646, 0.0146], ["N", 0.8342, 0.5034, 0.0133], ["N", 0.9939, 0.8295, 0.0141], ["N", 0.9999, 0.3365, 0.013], ["Ga", 0.1677, 0.6674, 0.054], ["Ga", 0.3322, 0.9988, 0.0543], ["Ga", 0.1671, 0.1666, 0.0541], ["Ga", 0.3318, 0.5002, 0.055], ["Ga", 0.5006, 0.8339, 0.0533], ["Ga", 0.4992, 0.3322, 0.055], ["Ga", 0.6674, 0.6692, 0.0544], ["Ga", 0.8336, 0.0017, 0.0541], ["Ga", 0.666, 0.1653, 0.0547], ["Ga", 0.8343, 0.501, 0.0544], ["Ga", 0.9998, 0.8328, 0.0548], ["Ga", 0.9995, 0.3333, 0.054], ["N", 0.0, 0.5, 0.0676], ["N", 0.1667, 0.8333, 0.0676], ["N", 0.0, 0.0, 0.0676], ["N", 0.1667, 0.3333, 0.0676], ["N", 0.3333, 0.6667, 0.0676], ["N", 0.3333, 0.1667, 0.0676], ["N", 0.5, 0.5, 0.0676], ["N", 0.6667, 0.8333, 0.0676], ["N", 0.5, 0.0, 0.0676], ["N", 0.6667, 0.3333, 0.0676], ["N", 0.8333, 0.6667, 0.0676], ["N", 0.8333, 0.1667, 0.0676], ["Ga", 0.0, 0.5, 0.1085], ["Ga", 0.1667, 0.8333, 0.1085], ["Ga", 0.0, 0.0, 0.1085], ["Ga", 0.1667, 0.3333, 0.1085], ["Ga", 0.3333, 0.6667, 0.1085], ["Ga", 0.3333, 0.1667, 0.1085], ["Ga", 0.5, 0.5, 0.1085], ["Ga", 0.6667, 0.8333, 0.1085], ["Ga", 0.5, 0.0, 0.1085], ["Ga", 0.6667, 0.3333, 0.1085], ["Ga", 0.8333, 0.6667, 0.1085], ["Ga", 0.8333, 0.1667, 0.1085], ["N", 0.1667, 0.6667, 0.1219], ["N", 0.3333, 1.0, 0.1219], ["N", 0.1667, 0.1667, 0.1219], ["N", 0.3333, 0.5, 0.1219], ["N", 0.5, 0.8333, 0.1219], ["N", 0.5, 0.3333, 0.1219], ["N", 0.6667, 0.6667, 0.1219], ["N", 0.8333, 1.0, 0.1219], ["N", 0.6667, 0.1667, 0.1219], ["N", 0.8333, 0.5, 0.1219], ["N", 0.0, 0.8333, 0.1219], ["N", 1.0, 0.3333, 0.1219], ["Ga", 0.1667, 0.6667, 0.1628], ["Ga", 0.3333, 1.0, 0.1628], ["Ga", 0.1667, 0.1667, 0.1628], ["Ga", 0.3333, 0.5, 0.1628], ["Ga", 0.5, 0.8333, 0.1628], ["Ga", 0.5, 0.3333, 0.1628], ["Ga", 0.6667, 0.6667, 0.1628], ["Ga", 0.8333, 1.0, 0.1628], ["Ga", 0.6667, 0.1667, 0.1628], ["Ga", 0.8333, 0.5, 0.1628], ["Ga", 0.0, 0.8333, 0.1628], ["Ga", 1.0, 0.3333, 0.1628], ["N", 0.0, 0.5, 0.1762], ["N", 0.1667, 0.8333, 0.1762], ["N", 0.0, 0.0, 0.1762], ["N", 0.1667, 0.3333, 0.1762], ["N", 0.3333, 0.6667, 0.1762], ["N", 0.3333, 0.1667, 0.1762], ["N", 0.5, 0.5, 0.1762], ["N", 0.6667, 0.8333, 0.1762], ["N", 0.5, 0.0, 0.1762], ["N", 0.6667, 0.3333, 0.1762], ["N", 0.8333, 0.6667, 0.1762], ["N", 0.8333, 0.1667, 0.1762], ["Ga", 0.0, 0.5, 0.2171], ["Ga", 0.1667, 0.8333, 0.2171], ["Ga", 0.0, 0.0, 0.2171], ["Ga", 0.1667, 0.3333, 0.2171], ["Ga", 0.3333, 0.6667, 0.2171], ["Ga", 0.3333, 0.1667, 0.2171], ["Ga", 0.5, 0.5, 0.2171], ["Ga", 0.6667, 0.8333, 0.2171], ["Ga", 0.5, 0.0, 0.2171], ["Ga", 0.6667, 0.3333, 0.2171], ["Ga", 0.8333, 0.6667, 0.2171], ["Ga", 0.8333, 0.1667, 0.2171], ["N", 0.1667, 0.6667, 0.2304], ["N", 0.3333, 1.0, 0.2304], ["N", 0.1667, 0.1667, 0.2304], ["N", 0.3333, 0.5, 0.2304], ["N", 0.5, 0.8333, 0.2304], ["N", 0.5, 0.3333, 0.2304], ["N", 0.6667, 0.6667, 0.2304], ["N", 0.8333, 1.0, 0.2304], ["N", 0.6667, 0.1667, 0.2304], ["N", 0.8333, 0.5, 0.2304], ["N", 0.0, 0.8333, 0.2304], ["N", 1.0, 0.3333, 0.2304], ["H", 0.3333, 1.0, 0.2517], ["H", 0.1667, 0.1667, 0.2517], ["H", 0.3333, 0.5, 0.2517], ["H", 0.5, 0.8333, 0.2517], ["H", 0.6667, 0.6667, 0.2517], ["H", 0.6667, 0.1667, 0.2517], ["H", 0.8333, 0.5, 0.2517], ["H", 0.0, 0.8333, 0.2517], ["H", 1.0, 0.3333, 0.2517], ["Al", 0.9139, 0.5053, 0.9019], ["O", 0.5435, 0.123, 0.7578], ["O", 0.1315, 0.4502, 0.6587], ["B", 0.763, 0.3271, 0.9514], ["O", 0.9681, 0.7134, 0.6627], ["O", 0.6714, 0.4199, 0.8326], ["O", 0.3419, 0.6415, 0.9622], ["B", 0.3825, 0.0636, 0.69], ["Al", 0.7023, 0.9007, 0.7872], ["B", 0.8253, 0.8203, 0.8851], ["O", 0.954, 0.1444, 0.9561], ["B", 0.5901, 0.6386, 0.8665], ["O", 0.3605, 0.1244, 0.6239], ["B", 0.5686, 0.6589, 0.8148], ["O", 0.8617, 0.8937, 0.8581], ["O", 0.2281, 0.7368, 0.875], ["O", 0.9702, 0.6513, 0.925], ["Al", 0.9139, 0.8427, 0.8238], ["Al", 0.4958, 0.1179, 0.8515], ["Al", 0.8922, 0.8003, 0.6854], ["B", 0.1653, 0.2012, 0.7422], ["O", 0.0924, 0.2646, 0.9158], ["O", 0.6885, 0.7155, 0.8869], ["O", 0.2088, 0.7371, 0.7752], ["B", 0.9375, 0.3981, 0.794], ["B", 0.1806, 0.105, 0.6807], ["O", 0.5603, 0.7426, 0.7958], ["O", 0.0581, 0.1061, 0.7539], ["O", 0.0257, 0.5097, 0.6232], ["O", 0.7895, 0.6584, 0.9602], ["O", 0.8942, 0.208, 0.6241], ["B", 0.8303, 0.1471, 0.6496], ["B", 0.1754, 0.5227, 0.6856], ["Al", 0.7114, 0.2603, 0.7553], ["B", 0.0923, 0.6165, 0.7681], ["B", 0.733, 0.8502, 0.725], ["O", 0.8375, 0.4541, 0.6907], ["O", 0.1005, 0.3299, 0.853], ["O", 0.065, 0.9866, 0.6715], ["B", 0.4468, 0.0481, 0.7388], ["O", 0.6219, 0.1288, 0.8301], ["O", 0.6293, 0.8859, 0.6219], ["O", 0.3208, 0.9326, 0.7453], ["B", 0.3058, 0.8568, 0.8601], ["B", 0.9684, 0.9699, 0.6493], ["O", 0.1909, 0.2326, 0.6773], ["Al", 0.0831, 0.2638, 0.6515], ["B", 0.8244, 0.006, 0.8576], ["Al", 0.9941, 0.6182, 0.6883], ["O", 0.7786, 0.3558, 0.9224], ["O", 0.5767, 0.6959, 0.8429], ["O", 0.2808, 0.097, 0.6955], ["O", 0.1694, 0.1472, 0.8729], ["Al", 0.3248, 0.3979, 0.6977], ["O", 0.4887, 0.4928, 0.9656], ["B", 0.8739, 1.0, 0.9574], ["B", 0.3614, 0.417, 0.6382], ["O", 0.5588, 0.3631, 0.6655], ["Al", 0.3437, 0.4996, 0.9489], ["O", 0.6781, 0.3733, 0.7262], ["O", 0.4763, 0.1536, 0.9236], ["O", 0.9538, 0.3434, 0.8188], ["O", 0.3634, 0.162, 0.8432], ["O", 0.472, 0.0769, 0.7105], ["O", 0.9236, 0.1688, 0.6697], ["B", 0.4854, 0.4773, 0.9016], ["B", 0.9882, 0.725, 0.7396], ["B", 0.0747, 0.2479, 0.9428], ["O", 0.7423, 0.9976, 0.8362], ["O", 0.8102, 0.3543, 0.7832], ["O", 0.1305, 0.5506, 0.8417], ["O", 0.1518, 0.6297, 0.6878], ["O", 0.1818, 0.3439, 0.961], ["B", 0.2006, 0.9083, 0.8172], ["O", 0.5877, 0.548, 0.8084], ["B", 0.1486, 0.5359, 0.634], ["O", 0.2294, 0.4795, 0.705], ["O", 0.8134, 0.2642, 0.9663], ["O", 0.508, 0.4913, 0.7097], ["B", 0.2599, 0.8768, 0.7704], ["O", 0.3828, 0.4692, 0.6631], ["Al", 0.9241, 0.9314, 0.7578], ["O", 0.483, 0.0325, 0.963], ["O", 0.8037, 0.4995, 0.8756], ["O", 0.0051, 0.6141, 0.7471], ["B", 0.9812, 0.727, 0.6338], ["B", 0.4103, 0.0516, 0.6372], ["Al", 0.937, 0.7929, 0.9397], ["O", 0.0898, 0.9113, 0.8285], ["O", 0.486, 0.993, 0.6228], ["O", 0.0851, 0.7844, 0.9621], ["O", 0.6537, 0.3533, 0.6222], ["O", 0.8288, 0.2848, 0.7271], ["O", 0.6083, 0.2745, 0.8721], ["O", 0.6734, 0.3715, 0.9636], ["B", 0.7031, 0.4046, 0.8589], ["B", 0.6918, 0.0716, 0.8196], ["O", 0.228, 0.3375, 0.6249], ["B", 0.1407, 0.5992, 0.8683], ["O", 0.8677, 0.911, 0.7947], ["O", 0.9765, 0.8082, 0.7582], ["O", 0.342, 0.1458, 0.9623], ["O", 0.388, 0.4892, 0.9149], ["Al", 0.6363, 0.5037, 0.9505], ["O", 0.7221, 0.6362, 0.6921], ["O", 0.2726, 0.2937, 0.7306], ["O", 0.9796, 0.738, 0.7113], ["O", 0.6071, 0.7444, 0.7153], ["O", 0.5804, 0.4437, 0.9158], ["O", 0.746, 0.908, 0.7511], ["O", 0.1125, 0.8099, 0.6232], ["O", 0.7058, 0.0564, 0.792], ["O", 0.0238, 0.055, 0.6265], ["O", 0.2444, 0.9557, 0.7903], ["O", 0.4013, 0.0224, 0.6645], ["Al", 0.604, 0.2945, 0.908], ["O", 0.8569, 0.6618, 0.6206], ["O", 0.8435, 0.8641, 0.6549], ["O", 0.2798, 0.8681, 0.832], ["O", 0.7353, 0.9276, 0.9621], ["O", 0.6869, 0.0761, 0.6525], ["O", 0.0595, 0.5112, 0.8893], ["O", 0.8802, 0.098, 0.878], ["O", 0.8618, 0.8893, 0.7148], ["Al", 0.6485, 0.4478, 0.6954], ["B", 0.5708, 0.3802, 0.6378], ["B", 0.2618, 0.1517, 0.8571], ["O", 0.4124, 0.9701, 0.8721], ["O", 0.8228, 0.6628, 0.8249], ["B", 0.4309, 0.1071, 0.95], ["Al", 0.0585, 0.22, 0.8808], ["B", 0.6991, 0.5465, 0.8212], ["B", 0.7929, 0.3677, 0.7141], ["B", 0.0629, 0.4067, 0.8376], ["O", 0.0217, 0.5369, 0.9617], ["O", 0.4799, 0.4286, 0.6232], ["O", 0.0613, 0.4985, 0.7821], ["O", 0.5046, 0.5001, 0.8733], ["B", 0.0364, 0.6526, 0.9501], ["O", 0.9593, 0.9397, 0.9616], ["B", 0.6028, 0.979, 0.6337], ["O", 0.2792, 0.6172, 0.6238], ["O", 0.9115, 0.8506, 0.9068], ["B", 0.606, 0.6287, 0.7051]]}, "structure_after_r2scan": {"lattice_angstrom": [[9.567, 5.524, 0.0], [-9.567, 5.524, 0.0], [0.0, 0.0, 47.86]], "sites_fractional": [["Ga", 0.0032, 0.4993, 0.586], ["Ga", 0.1585, 0.8265, 0.5868], ["Ga", 0.0014, 0.0005, 0.5877], ["Ga", 0.1744, 0.3309, 0.5867], ["Ga", 0.3274, 0.6632, 0.5866], ["Ga", 0.3385, 0.1584, 0.5878], ["Ga", 0.5023, 0.4928, 0.5842], ["Ga", 0.6635, 0.8373, 0.5869], ["Ga", 0.4979, 0.9956, 0.5839], ["Ga", 0.6685, 0.3343, 0.585], ["Ga", 0.8383, 0.6665, 0.5858], ["Ga", 0.8394, 0.1685, 0.5858], ["N", 0.1658, 0.6663, 0.5719], ["N", 0.3292, 0.9913, 0.5728], ["N", 0.1732, 0.1646, 0.5741], ["N", 0.3375, 0.4995, 0.5733], ["N", 0.494, 0.8273, 0.5722], ["N", 0.4981, 0.326, 0.5715], ["N", 0.6671, 0.6675, 0.5749], ["N", 0.8344, 0.9985, 0.5731], ["N", 0.6685, 0.1652, 0.5732], ["N", 0.8368, 0.4982, 0.5721], ["N", 0.9993, 0.8366, 0.5721], ["N", 0.009, 0.3341, 0.5727], ["Ga", 0.1666, 0.6672, 0.5319], ["Ga", 0.3318, 0.9985, 0.5322], ["Ga", 0.1677, 0.1662, 0.5329], ["Ga", 0.3333, 0.5, 0.5323], ["Ga", 0.4986, 0.8318, 0.5318], ["Ga", 0.4991, 0.3314, 0.5315], ["Ga", 0.6674, 0.6676, 0.5327], ["Ga", 0.8341, 0.9997, 0.5325], ["Ga", 0.6675, 0.1669, 0.5321], ["Ga", 0.8345, 0.5, 0.5319], ["Ga", 0.0004, 0.8345, 0.5321], ["Ga", 0.0018, 0.3341, 0.5322], ["N", 0.0, 0.5, 0.5186], ["N", 0.1667, 0.8333, 0.5186], ["N", 0.0, 0.0, 0.5186], ["N", 0.1667, 0.3333, 0.5186], ["N", 0.3333, 0.6667, 0.5186], ["N", 0.3333, 0.1667, 0.5186], ["N", 0.5, 0.5, 0.5186], ["N", 0.6667, 0.8333, 0.5186], ["N", 0.5, 0.0, 0.5186], ["N", 0.6667, 0.3333, 0.5186], ["N", 0.8333, 0.6667, 0.5186], ["N", 0.8333, 0.1667, 0.5186], ["Ga", 0.0, 0.5, 0.4777], ["Ga", 0.1667, 0.8333, 0.4777], ["Ga", 0.0, 0.0, 0.4777], ["Ga", 0.1667, 0.3333, 0.4777], ["Ga", 0.3333, 0.6667, 0.4777], ["Ga", 0.3333, 0.1667, 0.4777], ["Ga", 0.5, 0.5, 0.4777], ["Ga", 0.6667, 0.8333, 0.4777], ["Ga", 0.5, 0.0, 0.4777], ["Ga", 0.6667, 0.3333, 0.4777], ["Ga", 0.8333, 0.6667, 0.4777], ["Ga", 0.8333, 0.1667, 0.4777], ["N", 0.1667, 0.6667, 0.4643], ["N", 0.3333, 1.0, 0.4643], ["N", 0.1667, 0.1667, 0.4643], ["N", 0.3333, 0.5, 0.4643], ["N", 0.5, 0.8333, 0.4643], ["N", 0.5, 0.3333, 0.4643], ["N", 0.6667, 0.6667, 0.4643], ["N", 0.8333, 1.0, 0.4643], ["N", 0.6667, 0.1667, 0.4643], ["N", 0.8333, 0.5, 0.4643], ["N", 0.0, 0.8333, 0.4643], ["N", 1.0, 0.3333, 0.4643], ["Ga", 0.1667, 0.6667, 0.4234], ["Ga", 0.3333, 1.0, 0.4234], ["Ga", 0.1667, 0.1667, 0.4234], ["Ga", 0.3333, 0.5, 0.4234], ["Ga", 0.5, 0.8333, 0.4234], ["Ga", 0.5, 0.3333, 0.4234], ["Ga", 0.6667, 0.6667, 0.4234], ["Ga", 0.8333, 1.0, 0.4234], ["Ga", 0.6667, 0.1667, 0.4234], ["Ga", 0.8333, 0.5, 0.4234], ["Ga", 0.0, 0.8333, 0.4234], ["Ga", 1.0, 0.3333, 0.4234], ["N", 0.0, 0.5, 0.4101], ["N", 0.1667, 0.8333, 0.4101], ["N", 0.0, 0.0, 0.4101], ["N", 0.1667, 0.3333, 0.4101], ["N", 0.3333, 0.6667, 0.4101], ["N", 0.3333, 0.1667, 0.4101], ["N", 0.5, 0.5, 0.4101], ["N", 0.6667, 0.8333, 0.4101], ["N", 0.5, 0.0, 0.4101], ["N", 0.6667, 0.3333, 0.4101], ["N", 0.8333, 0.6667, 0.4101], ["N", 0.8333, 0.1667, 0.4101], ["Ga", 0.0, 0.5, 0.3692], ["Ga", 0.1667, 0.8333, 0.3692], ["Ga", 0.0, 0.0, 0.3692], ["Ga", 0.1667, 0.3333, 0.3692], ["Ga", 0.3333, 0.6667, 0.3692], ["Ga", 0.3333, 0.1667, 0.3692], ["Ga", 0.5, 0.5, 0.3692], ["Ga", 0.6667, 0.8333, 0.3692], ["Ga", 0.5, 0.0, 0.3692], ["Ga", 0.6667, 0.3333, 0.3692], ["Ga", 0.8333, 0.6667, 0.3692], ["Ga", 0.8333, 0.1667, 0.3692], ["N", 0.1667, 0.6667, 0.3558], ["N", 0.3333, 1.0, 0.3558], ["N", 0.1667, 0.1667, 0.3558], ["N", 0.3333, 0.5, 0.3558], ["N", 0.5, 0.8333, 0.3558], ["N", 0.5, 0.3333, 0.3558], ["N", 0.6667, 0.6667, 0.3558], ["N", 0.8333, 1.0, 0.3558], ["N", 0.6667, 0.1667, 0.3558], ["N", 0.8333, 0.5, 0.3558], ["N", 0.0, 0.8333, 0.3558], ["N", 1.0, 0.3333, 0.3558], ["H", 0.3333, 1.0, 0.3345], ["H", 0.1667, 0.1667, 0.3345], ["H", 0.3333, 0.5, 0.3345], ["H", 0.5, 0.8333, 0.3345], ["H", 0.6667, 0.6667, 0.3345], ["H", 0.6667, 0.1667, 0.3345], ["H", 0.8333, 0.5, 0.3345], ["H", 0.0, 0.8333, 0.3345], ["H", 1.0, 0.3333, 0.3345], ["Ga", 0.0038, 0.5051, 0.9997], ["Ga", 0.1598, 0.8302, 0.0002], ["Ga", 0.9999, 0.9976, 0.0017], ["Ga", 0.1651, 0.3336, 0.0009], ["Ga", 0.3349, 0.6684, 0.9986], ["Ga", 0.3348, 0.1651, 0.9991], ["Ga", 0.4962, 0.5024, 0.004], ["Ga", 0.6725, 0.8479, 0.998], ["Ga", 0.4939, 0.0027, 0.999], ["Ga", 0.6657, 0.3339, 0.003], ["Ga", 0.8275, 0.6682, 0.0002], ["Ga", 0.8314, 0.1781, 0.9984], ["N", 0.1698, 0.6704, 0.0133], ["N", 0.3246, 0.9954, 0.0137], ["N", 0.1673, 0.1663, 0.0123], ["N", 0.3287, 0.4991, 0.0147], ["N", 0.5024, 0.8387, 0.0116], ["N", 0.4986, 0.3341, 0.0144], ["N", 0.6656, 0.6754, 0.0131], ["N", 0.8387, 0.0119, 0.0135], ["N", 0.6618, 0.1657, 0.0143], ["N", 0.8348, 0.5046, 0.0133], ["N", 0.9944, 0.8305, 0.0141], ["N", 0.001, 0.3379, 0.0129], ["Ga", 0.1678, 0.6675, 0.054], ["Ga", 0.3324, 0.999, 0.0541], ["Ga", 0.1674, 0.1668, 0.0539], ["Ga", 0.332, 0.5002, 0.0549], ["Ga", 0.5006, 0.8343, 0.0531], ["Ga", 0.4993, 0.3325, 0.0549], ["Ga", 0.6674, 0.6693, 0.0543], ["Ga", 0.8336, 0.0019, 0.054], ["Ga", 0.6659, 0.1655, 0.0545], ["Ga", 0.8344, 0.5012, 0.0543], ["Ga", 0.9997, 0.8327, 0.0548], ["Ga", 0.9996, 0.3336, 0.054], ["N", 0.0, 0.5, 0.0676], ["N", 0.1667, 0.8333, 0.0676], ["N", 0.0, 0.0, 0.0676], ["N", 0.1667, 0.3333, 0.0676], ["N", 0.3333, 0.6667, 0.0676], ["N", 0.3333, 0.1667, 0.0676], ["N", 0.5, 0.5, 0.0676], ["N", 0.6667, 0.8333, 0.0676], ["N", 0.5, 0.0, 0.0676], ["N", 0.6667, 0.3333, 0.0676], ["N", 0.8333, 0.6667, 0.0676], ["N", 0.8333, 0.1667, 0.0676], ["Ga", 0.0, 0.5, 0.1085], ["Ga", 0.1667, 0.8333, 0.1085], ["Ga", 0.0, 0.0, 0.1085], ["Ga", 0.1667, 0.3333, 0.1085], ["Ga", 0.3333, 0.6667, 0.1085], ["Ga", 0.3333, 0.1667, 0.1085], ["Ga", 0.5, 0.5, 0.1085], ["Ga", 0.6667, 0.8333, 0.1085], ["Ga", 0.5, 0.0, 0.1085], ["Ga", 0.6667, 0.3333, 0.1085], ["Ga", 0.8333, 0.6667, 0.1085], ["Ga", 0.8333, 0.1667, 0.1085], ["N", 0.1667, 0.6667, 0.1219], ["N", 0.3333, 1.0, 0.1219], ["N", 0.1667, 0.1667, 0.1219], ["N", 0.3333, 0.5, 0.1219], ["N", 0.5, 0.8333, 0.1219], ["N", 0.5, 0.3333, 0.1219], ["N", 0.6667, 0.6667, 0.1219], ["N", 0.8333, 1.0, 0.1219], ["N", 0.6667, 0.1667, 0.1219], ["N", 0.8333, 0.5, 0.1219], ["N", 0.0, 0.8333, 0.1219], ["N", 1.0, 0.3333, 0.1219], ["Ga", 0.1667, 0.6667, 0.1628], ["Ga", 0.3333, 1.0, 0.1628], ["Ga", 0.1667, 0.1667, 0.1628], ["Ga", 0.3333, 0.5, 0.1628], ["Ga", 0.5, 0.8333, 0.1628], ["Ga", 0.5, 0.3333, 0.1628], ["Ga", 0.6667, 0.6667, 0.1628], ["Ga", 0.8333, 1.0, 0.1628], ["Ga", 0.6667, 0.1667, 0.1628], ["Ga", 0.8333, 0.5, 0.1628], ["Ga", 0.0, 0.8333, 0.1628], ["Ga", 1.0, 0.3333, 0.1628], ["N", 0.0, 0.5, 0.1762], ["N", 0.1667, 0.8333, 0.1762], ["N", 0.0, 0.0, 0.1762], ["N", 0.1667, 0.3333, 0.1762], ["N", 0.3333, 0.6667, 0.1762], ["N", 0.3333, 0.1667, 0.1762], ["N", 0.5, 0.5, 0.1762], ["N", 0.6667, 0.8333, 0.1762], ["N", 0.5, 0.0, 0.1762], ["N", 0.6667, 0.3333, 0.1762], ["N", 0.8333, 0.6667, 0.1762], ["N", 0.8333, 0.1667, 0.1762], ["Ga", 0.0, 0.5, 0.2171], ["Ga", 0.1667, 0.8333, 0.2171], ["Ga", 0.0, 0.0, 0.2171], ["Ga", 0.1667, 0.3333, 0.2171], ["Ga", 0.3333, 0.6667, 0.2171], ["Ga", 0.3333, 0.1667, 0.2171], ["Ga", 0.5, 0.5, 0.2171], ["Ga", 0.6667, 0.8333, 0.2171], ["Ga", 0.5, 0.0, 0.2171], ["Ga", 0.6667, 0.3333, 0.2171], ["Ga", 0.8333, 0.6667, 0.2171], ["Ga", 0.8333, 0.1667, 0.2171], ["N", 0.1667, 0.6667, 0.2304], ["N", 0.3333, 1.0, 0.2304], ["N", 0.1667, 0.1667, 0.2304], ["N", 0.3333, 0.5, 0.2304], ["N", 0.5, 0.8333, 0.2304], ["N", 0.5, 0.3333, 0.2304], ["N", 0.6667, 0.6667, 0.2304], ["N", 0.8333, 1.0, 0.2304], ["N", 0.6667, 0.1667, 0.2304], ["N", 0.8333, 0.5, 0.2304], ["N", 0.0, 0.8333, 0.2304], ["N", 1.0, 0.3333, 0.2304], ["H", 0.3333, 1.0, 0.2517], ["H", 0.1667, 0.1667, 0.2517], ["H", 0.3333, 0.5, 0.2517], ["H", 0.5, 0.8333, 0.2517], ["H", 0.6667, 0.6667, 0.2517], ["H", 0.6667, 0.1667, 0.2517], ["H", 0.8333, 0.5, 0.2517], ["H", 0.0, 0.8333, 0.2517], ["H", 1.0, 0.3333, 0.2517], ["Al", 0.9271, 0.5077, 0.903], ["O", 0.5523, 0.1178, 0.7619], ["O", 0.1499, 0.4721, 0.6613], ["B", 0.7644, 0.3303, 0.9512], ["O", 0.9817, 0.7127, 0.6652], ["O", 0.6917, 0.449, 0.8332], ["O", 0.3392, 0.6409, 0.962], ["B", 0.4015, 0.0672, 0.6932], ["Al", 0.7526, 0.9413, 0.7893], ["B", 0.8281, 0.8251, 0.8848], ["O", 0.9552, 0.145, 0.9573], ["B", 0.5944, 0.642, 0.8655], ["O", 0.3735, 0.1294, 0.6251], ["B", 0.6099, 0.6906, 0.8128], ["O", 0.8672, 0.9008, 0.8576], ["O", 0.2822, 0.7281, 0.8802], ["O", 0.9761, 0.6576, 0.9248], ["Al", 0.946, 0.8661, 0.8258], ["Al", 0.5093, 0.1194, 0.8531], ["Al", 0.9269, 0.8187, 0.6884], ["B", 0.2186, 0.2256, 0.745], ["O", 0.0985, 0.2451, 0.9165], ["O", 0.6925, 0.72, 0.886], ["O", 0.2204, 0.7461, 0.7832], ["B", 0.9449, 0.4105, 0.7998], ["B", 0.2027, 0.1131, 0.683], ["O", 0.6054, 0.7841, 0.7958], ["O", 0.1136, 0.1302, 0.7574], ["O", 0.0354, 0.5055, 0.6236], ["O", 0.7915, 0.6598, 0.9598], ["O", 0.8877, 0.1995, 0.6221], ["B", 0.8448, 0.1497, 0.6485], ["B", 0.1949, 0.5391, 0.6886], ["Al", 0.7293, 0.228, 0.7662], ["B", 0.1069, 0.6272, 0.7739], ["B", 0.7788, 0.8839, 0.7281], ["O", 0.8537, 0.4654, 0.698], ["O", 0.113, 0.3302, 0.8558], ["O", 0.092, 0.9971, 0.6716], ["B", 0.4544, 0.0436, 0.743], ["O", 0.6337, 0.1412, 0.8291], ["O", 0.6367, 0.8861, 0.6222], ["O", 0.3249, 0.9344, 0.7511], ["B", 0.3367, 0.8467, 0.8642], ["B", 0.9865, 0.9733, 0.6499], ["O", 0.2116, 0.2413, 0.6817], ["Al", 0.1182, 0.294, 0.6578], ["B", 0.835, 0.0161, 0.8566], ["Al", 0.0101, 0.6244, 0.6926], ["O", 0.7827, 0.3609, 0.9224], ["O", 0.5874, 0.6979, 0.8412], ["O", 0.2993, 0.1008, 0.6983], ["O", 0.1665, 0.1275, 0.8716], ["Al", 0.3537, 0.4191, 0.7], ["O", 0.4901, 0.4962, 0.9652], ["B", 0.8748, 0.9998, 0.9576], ["B", 0.3713, 0.4229, 0.6388], ["O", 0.587, 0.397, 0.6657], ["Al", 0.3436, 0.501, 0.9484], ["O", 0.658, 0.3665, 0.7249], ["O", 0.4832, 0.1586, 0.9226], ["O", 0.9574, 0.3495, 0.8243], ["O", 0.3505, 0.114, 0.8457], ["O", 0.4765, 0.0596, 0.7145], ["O", 0.9472, 0.1836, 0.6676], ["B", 0.4862, 0.4807, 0.9008], ["B", 0.0239, 0.745, 0.7429], ["B", 0.0783, 0.242, 0.9434], ["O", 0.7648, 0.0168, 0.8332], ["O", 0.8192, 0.3693, 0.7886], ["O", 0.1382, 0.5507, 0.8476], ["O", 0.1727, 0.6454, 0.6925], ["O", 0.1834, 0.3443, 0.961], ["B", 0.2432, 0.9351, 0.8251], ["O", 0.6542, 0.5998, 0.8045], ["B", 0.161, 0.5458, 0.6349], ["O", 0.2422, 0.4832, 0.7069], ["O", 0.8137, 0.2658, 0.966], ["O", 0.5334, 0.5288, 0.7097], ["B", 0.2771, 0.8844, 0.7771], ["O", 0.3882, 0.472, 0.664], ["Al", 0.9707, 0.9587, 0.7588], ["O", 0.4855, 0.0356, 0.9624], ["O", 0.8234, 0.503, 0.8758], ["O", 0.0323, 0.6301, 0.7512], ["B", 0.9902, 0.7252, 0.6359], ["B", 0.431, 0.0652, 0.639], ["Al", 0.9396, 0.7956, 0.9392], ["O", 0.1277, 0.9592, 0.835], ["O", 0.5039, 0.0042, 0.6243], ["O", 0.0898, 0.7886, 0.9622], ["O", 0.6608, 0.3596, 0.6221], ["O", 0.8214, 0.2885, 0.7344], ["O", 0.6165, 0.2863, 0.8709], ["O", 0.6737, 0.3736, 0.9633], ["B", 0.7193, 0.4184, 0.8586], ["B", 0.7181, 0.101, 0.8192], ["O", 0.2344, 0.3417, 0.6266], ["B", 0.1693, 0.5986, 0.8744], ["O", 0.913, 0.9426, 0.7969], ["O", 0.0187, 0.8326, 0.7616], ["O", 0.3514, 0.1559, 0.9617], ["O", 0.3879, 0.4894, 0.9146], ["Al", 0.6371, 0.5058, 0.9499], ["O", 0.7576, 0.6608, 0.6971], ["O", 0.3223, 0.32, 0.7329], ["O", 0.0148, 0.7575, 0.7145], ["O", 0.6516, 0.7806, 0.7189], ["O", 0.584, 0.449, 0.915], ["O", 0.7974, 0.9515, 0.7534], ["O", 0.12, 0.8023, 0.6242], ["O", 0.7497, 0.1016, 0.7909], ["O", 0.0326, 0.0386, 0.6253], ["O", 0.2824, 0.9714, 0.7982], ["O", 0.4329, 0.0458, 0.6667], ["Al", 0.6097, 0.3018, 0.907], ["O", 0.8651, 0.6657, 0.6227], ["O", 0.8637, 0.875, 0.6593], ["O", 0.2608, 0.8434, 0.8407], ["O", 0.7364, 0.9263, 0.962], ["O", 0.7032, 0.0713, 0.6547], ["O", 0.0827, 0.5194, 0.8958], ["O", 0.8848, 0.1044, 0.8775], ["O", 0.9078, 0.9158, 0.7185], ["Al", 0.6742, 0.471, 0.6963], ["B", 0.5875, 0.3975, 0.6381], ["B", 0.2175, 0.0798, 0.8527], ["O", 0.4552, 0.9646, 0.8711], ["O", 0.8738, 0.6879, 0.827], ["B", 0.4375, 0.1137, 0.9492], ["Al", 0.0704, 0.2076, 0.8812], ["B", 0.7452, 0.5798, 0.821], ["B", 0.7809, 0.367, 0.7203], ["B", 0.0707, 0.4085, 0.8424], ["O", 0.0198, 0.5389, 0.9616], ["O", 0.4887, 0.438, 0.6235], ["O", 0.0707, 0.5088, 0.7884], ["O", 0.5059, 0.5059, 0.8727], ["B", 0.0402, 0.6572, 0.9502], ["O", 0.9611, 0.9405, 0.9614], ["B", 0.6171, 0.9817, 0.635], ["O", 0.2903, 0.6277, 0.6243], ["O", 0.9134, 0.8555, 0.9066], ["B", 0.6419, 0.661, 0.7082]]}, "definitions": "The barrier for holes is the channel's valence edge less the insulator's, and that for electrons is the insulator's conduction edge less the channel's. By our own rule, the glass's valence edge passes over one filled level for every 20 anions, which in oxides usually puts it 0.2 to 0.7 eV under the highest, and with nitrogen can put it further. Its conduction edge passes over up to as many empty levels that are spread over fewer than ten atoms.", "run_times": ["r²SCAN and HSE06 on the channel's crystal (4 atoms): 11 s on 16 vCPUs (Intel Xeon).", "melt, quench and vibrations of the glass with PET-MAD, 6 runs (125 atoms): 2,327 to 3,425 s each on 4 vCPUs (AMD EPYC).", "r²SCAN relaxation of the glass in the DFT code, 6 runs (125 atoms): 206 to 721 s each on 16 vCPUs (AMD EPYC, Intel Xeon).", "levels of the glass in the DFT code, once with HSE06 and twice with dielectric-dependent PBE0, 6 runs (125 atoms): 221 to 334 s each on 16 vCPUs (AMD EPYC).", "melt and quench of the insulator on the channel with PET-MAD, 10 runs (312 atoms): 1,132 to 2,478 s each on 16 vCPUs (AMD EPYC, Intel Xeon).", "r²SCAN relaxation of the stack in the DFT code, 10 runs (402 atoms): 334 to 1,125 s each on 16 vCPUs (AMD EPYC, Intel Xeon)."]}